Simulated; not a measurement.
{"formula": "Ca4GeP4", "space_group": "P4_2/nmc", "property": "point defect", "of": {"defect": "interstitial P"}, "method": {"name": "HSE06 supercell at one k-point, with the atoms held where r²SCAN left them after a search in PBEsol, and corrected for its size", "program": "VASP 6.6.1, with our DFT code for the band gap and the permittivities, our DFT code for the step to the valence-band top, and pydefect 0.10.1 for the correction", "known_error": "This sort of defect wasn't checked systematically, but donors' levels deeper than 0.1 eV were 0.3 eV from measured ones on average, and anion vacancies' 0.5 eV. Any check of this hybrid's levels against measurement, here or in the notes, used r²SCAN's step from the supercell's highest filled level to the valence-band top. None was repeated with the hybrid's own step, which is used here. That step is calculated in our DFT code, and is taken to be the same in VASP."}, "notes": ["Charges from +3 to −3 were calculated, in a supercell of 54 atoms whose images lie 10.4 Å apart. There, at one mean-value k-point, away from Γ, VASP relaxed 24 defect structures with PBEsol, and then, with r²SCAN, the best at each charge that the defect held. A relaxation stops, often at its first step in the second functional, once it is predicted to gain under 4 meV more in the first or 8 meV in the second, and that gain is counted. One that runs out of steps may have up to 50 meV left. The size correction (after Kumagai and Oba) uses a static permittivity of 15.6 to 17.4 by axis, from our DFT code's perturbation theory with r²SCAN. That functional gives this crystal a direct gap of only 0.42 eV, so the permittivity is a rough one, from a coarse k-mesh that avoids the points of high symmetry.", "Only its likeliest places were calculated, so a lower one may have been missed. Only the nearest neighbours are listed, so longer bonds may be left out.", "A shallow level's depth isn't the hybrid's own, since the model takes its mass and permittivity from the study in r²SCAN."], "caution": "The crystal's structure or ground state is in some doubt; see the notes after the results.", "values": {"host_band_gap_eV": 0.81, "stable_charges": [1, 0], "transition_levels": [{"charges": "+1/0", "above_valence_band_eV": 0.78, "below_conduction_band_eV": 0.03, "kind": "shallow donor"}]}, "structure": {"origin_choice": 2, "cell": {"a": 8.295, "c": 6.191}, "sites": [["Ca", "8g", 0.25, 0.0184, 0.5696], ["Ge", "2a", 0.75, 0.25, 0.75], ["P", "8g", 0.25, 0.517, 0.0369]], "relaxed_in": "r²SCAN", "starting_structure": "a calculated one from the Alexandria database"}, "ground_state": {"method": "r²SCAN", "program": "our DFT code", "energy_above_hull_meV_per_atom": 26, "magnetic_order": "none"}, "notes_on_the_results": {"notes": ["VASP then ran HSE06 on six of the defect's structures and on the perfect cell, with the atoms held. Those are the states that were stable in r²SCAN or might become so, and the hybrid hasn't tested any other charge. The valence-band top is the perfect cell's highest level, moved by HSE06's own step from its k-point to the true top, and the gap of 0.8 eV is HSE06's by our DFT code. The step from the perfect cell's highest filled level to the valence-band top is 0.15 eV, by two HSE06 runs in our DFT code on r²SCAN's structures: the perfect supercell at its one k-point, and the crystal's own cell on a k-mesh. Having only one k-point shifts that level, usually downwards through the exact exchange, and counting the step from it cancels that error.", "As the Fermi level rises through the gap, the defect's charge goes from +1 to 0. (+1/0) is shallow: no deeper state of its electron was found, and a hydrogen-like model with a calculated band mass of 0.52 free-electron masses binds it by roughly 0.027 eV. No negative state was found to be stable in the gap (though the crossing (+1/−1) lies only 0.21 eV inside the conduction band).", "Counting from the valence-band top, the study from r²SCAN's energies, in the same gap, has (+1/0) shallow, about 0.027 eV from the conduction-band bottom by a hydrogen-like model.", "At a charge of +1, it has 2 P at 2.13 to 2.23 Å.", "These further numbers aren't settled. Another state at a charge of 0 isn't counted, since some of the charge is in a band. If it is counted, then by HSE06's own states, at +3, +2, +1, 0 and −1, (+1/0) lies 0.29 eV inside the conduction band. The energy of so spread an electron depends on the cell. At its one k-point, the perfect crystal's lowest empty level lies 0.41 eV above the conduction-band bottom, and the electron gains up to 0.10 eV by exchange with itself.", "The remaining notes are on the crystal's structure and ground state.", "The crystal lies 26 meV per atom above another structure of this formula, one built by analogy with a form of Ca₄SiP₄, in space group P-43n.", "In r²SCAN, a gap as narrow as this crystal's is often half the real one, or less."]}, "run_times": {"this_property": ["Our DFT code, r²SCAN single point (18 atoms, 24 k-points): 12 s on 4 vCPUs (AMD EPYC).", "Our DFT code, HSE06 single point with band energies (18 atoms, 54 k-points, bands at 2 k-points): 2.9 min on 16 vCPUs (AMD EPYC).", "Our DFT code, r²SCAN single point with band energies (18 atoms, 54 k-points, bands at 4 k-points): 13 s on 4 vCPUs (AMD EPYC).", "Our DFT code, r²SCAN DFPT permittivity and Born charges with their ground state (18 atoms, 36 k-points): 2.4 min on 16 vCPUs (AMD EPYC).", "Our DFT code, r²SCAN DFPT Γ-point phonons with their ground state (18 atoms, 36 k-points): 11 min on 16 vCPUs (AMD EPYC).", "pydefect, finite-size charge corrections, 31 runs: 2 to 3 s each on 4 vCPUs, summing to 63 s.", "Our DFT code, HSE06 single point of the perfect supercell for the step to the valence-band top (54 atoms, 1 k-point): 23 s on 16 vCPUs (Intel Xeon).", "Our DFT code, HSE06 single point with band edges for the step to the valence-band top (18 atoms, 36 k-points): 25 s on 16 vCPUs (Intel Xeon).", "Its runs, timed or not, include those on the perfect crystal, and the semilocal search for the defect's structures."]}}